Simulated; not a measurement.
{"formula": "AgMgGaSe3", "space_group": "Cm", "property": "point defect", "of": {"defect": "Mg on Ga's site"}, "method": {"name": "HSE06 supercell at one k-point, with the atoms held where r²SCAN+rVV10 left them after a search in PBEsol, and corrected for its size", "program": "VASP 6.6.1, with our DFT code for the band gap and the permittivities, and pydefect 0.10.1 for the correction", "known_error": "This sort of defect wasn't checked systematically, but donors' levels deeper than 0.1 eV were 0.3 eV from measured ones on average, and anion vacancies' 0.5 eV; it binds localised holes less deeply than our study in r²SCAN, by up to 2 eV in the widest gaps."}, "notes": ["Charges from +1 to −1 were calculated, in a supercell of 48 atoms whose images lie 10.1 Å apart. There, at one mean-value k-point, away from Γ, VASP relaxed eight defect structures with PBEsol, and then, with r²SCAN+rVV10, the best at each charge that the defect held. A relaxation stops, often at its first step in the second functional, once it is predicted to gain under 4 meV more in the first or 8 meV in the second, and that gain is counted. One that runs out of steps may have up to 50 meV left. The size correction (after Kumagai and Oba) uses a static permittivity of 8.3 to 9.9 by axis.", "Only the nearest neighbours are listed, so longer bonds may be left out.", "The remaining notes are on the crystal's structure and ground state.", "r²SCAN+rVV10 puts Cu's and Ag's filled d levels too high, so such a compound's gap is typically 0.6 to 1.1 eV too narrow, and can close."], "caution": "Some of these results are doubtful; see the notes after them.", "values": {"host_band_gap_eV": 1.3, "stable_charges": [0, -1], "further_charges_may_be_stable": true, "transition_levels": [{"charges": "0/-1", "above_valence_band_eV": null, "below_conduction_band_eV": null}]}, "structure": {"cell": {"a": 13.7, "b": 4.051, "c": 6.013, "beta": 115.65}, "sites": [["Ag", "2a", 0, 0, 0], ["Mg", "2a", 0.3271, 0, 0.3167], ["Ga", "2a", 0.6588, 0, 0.6695], ["Se", "2a", 0.1665, 0, 0.4377], ["Se", "2a", 0.4977, 0, 0.7179], ["Se", "2a", 0.8182, 0, 0.0538]], "relaxed_in": "r²SCAN+rVV10", "starting_structure": "a calculated one, made by putting other elements into a structure from the Materials Project or the Crystallography Open Database and relaxing it with the learned potential PET-OMat"}, "ground_state": {"method": "r²SCAN+rVV10", "program": "our DFT code", "energy_above_hull_meV_per_atom": 37, "magnetic_order": "none"}, "notes_on_the_results": {"notes": ["VASP then ran HSE06 on three of the defect's structures and on the perfect cell, with the atoms held. Those are the states that were stable in r²SCAN or might become so, and the hybrid hasn't tested any other charge. The valence-band top is the perfect cell's highest level, moved by r²SCAN's step from its k-point to the true top, and the gap of 1.3 eV is HSE06's by our DFT code.", "As the Fermi level rises through the gap, the defect's charge goes from 0 to −1. (0/−1) isn't settled: at a charge of 0, the study in r²SCAN, with self-interaction taken out, traps its hole, and the hybrid binds it less than that study does, and by under 0.6 eV if at all, on a structure from that study. It isn't known whether the defect can turn positive.", "Counting from the valence-band top, the study from r²SCAN+rVV10's energies, in the same gap, has (0/−1) at 0.36 eV. That study's energy at a charge of 0 isn't plain r²SCAN's, whose self-interaction tends to spread a carrier. The trapped hole's energy is taken from its orbital, as calculated in the same structure without that carrier.", "At a charge of −1, it has 4 Se at 2.46 to 2.60 Å, where Ga had 4 Se at 2.35 to 2.49 Å.", "With self-interaction taken out, the study in r²SCAN traps a hole 0.36 eV from the valence-band top, at a charge of 0. Methods can differ by half an eV or more on such a carrier, even on one structure.", "These further numbers aren't settled. A state at a charge of 0 isn't counted, since a carrier is bound less than in r²SCAN with its self-interaction taken out. If it is counted, then by HSE06's own states, at 0 and −1, (0/−1) lies 0.15 eV above the valence-band top.", "No starting structure put a second hole into the first one's distortion, so a state with two may lie lower than any here, which would deepen its level or add one."]}, "run_times": {"this_property": ["Our DFT code, r²SCAN single point, 2 runs (6 atoms): 11 s (64 k-points) and 38 s (243 k-points) on 4 vCPUs (Intel Xeon).", "Our DFT code, r²SCAN single point with band energies, 3 runs (6 atoms): from 9 s (135 k-points, bands at 4 k-points) to 66 s (144 k-points, bands at 283 k-points) on 4 vCPUs, summing to 85 s.", "Our DFT code, HSE06 single point with band energies (6 atoms, 135 k-points, bands at 2 k-points): 62 s on 16 vCPUs (AMD EPYC).", "Our DFT code, r²SCAN DFPT Γ-point phonons, permittivity and Born charges with their ground state (6 atoms, 144 k-points, further k-points of its own for the field's response): 1.7 min on 4 vCPUs (AMD EPYC 9R45).", "pydefect, finite-size charge corrections, 15 runs: 2 to 3 s each on 4 vCPUs, summing to 36 s.", "Its runs, timed or not, include those on the perfect crystal, and the semilocal search for the defect's structures."]}}